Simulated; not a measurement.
{"formula": "CoHF3", "space_group": "P2_1/c", "property": "band gap", "method": {"name": "HSE06, without phonons or spin–orbit coupling", "program": "dft", "known_error": "In our tests on 44 magnetic insulators of 3d metals, HSE06 missed the measured gap, mostly an edge of absorption, by 0.7 eV on average, and was usually too wide."}, "notes": ["Whether the gap is direct is judged in the zone of the magnetic cell, which is twice as large as the crystal's primitive cell and folds its bands.", "Excitations within a partly filled d shell can absorb light far below this gap.", "The remaining notes are on the crystal's structure and ground state.", "r²SCAN+U+rVV10 can choose the wrong magnetic order, or give one to a crystal that really has none."], "structure": {"cell": {"a": 5.465, "b": 5.2, "c": 7.283, "beta": 88.92}, "sites": [["Co", "4e", 0.1059, 0.2421, 0.4087], ["H", "4e", 0.4138, 0.7249, 0.102], ["F", "4e", 0.0671, 0.0815, 0.1595], ["F", "4e", 0.2285, 0.5828, 0.0338], ["F", "4e", 0.4573, 0.1607, 0.845]], "relaxed_in": "r²SCAN+U+rVV10 (U = 2.3 eV on Co)", "starting_structure": "a calculated one from the Alexandria database"}, "values": {"band_gap_eV": 5.08, "gap_type": "direct", "least_direct_gap_eV": 5.08, "sizes_of_the_largest_moments_within_atomic_spheres_μB": {"Co": 2.65}}, "ground_state": {"method": "r²SCAN+U+rVV10", "program": "dft", "energy_above_hull_meV_per_atom": 35, "band_gap_eV": 3.87, "magnetic_order": "antiferromagnetic"}, "run_times": {"this_property": ["HSE06 single point with band energies (40 atoms, 18 k-points, bands at 6 k-points, spin-polarised): 78 s on 16 vCPUs (AMD EPYC)."]}}